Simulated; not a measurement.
{"formula": "K5BiO5", "space_group": "C2", "property": "refractive index and optical absorption", "method": {"name": "r²SCAN by independent particles, moved to HSE06's gap, without excitons, local fields, phonons or spin–orbit coupling", "program": "dft", "known_error": "In our tests on 54 crystals with direct gaps over 1.2 eV, it missed the refractive index measured below the gap by 3% on average, while Abbe numbers were about a quarter too high, and absorption near the edge was often only half the measured."}, "notes": ["If p, d or f levels of Bi form a band edge, spin–orbit coupling mixes them, which can brighten a weak or forbidden transition, though not one that parity forbids, and can shrink the spread between polarisations.", "The onsets share the error of HSE06's gap. In our tests on 150 semiconductors to which it gave 1 to 4 eV, HSE06 missed the measured gap by 0.3 eV on average, and was up to about 1 eV too narrow in ionic ones.", "The remaining notes are on the crystal's structure and ground state.", "The gap in r²SCAN is typically 20 to 30% too narrow, by our tests."], "caution": "The crystal's structure or ground state is in some doubt; see the notes after the results.", "structure": {"cell": {"a": 11.813, "b": 5.454, "c": 7.198, "beta": 110.29}, "sites": [["K", "2a", 0, 0, 0], ["K", "4c", 0.1676, 0.5079, 0.3404], ["K", "4c", 0.195, 0.5141, 0.8088], ["Bi", "2b", 0, 0.0523, 0.5], ["O", "2b", 0, 0.4271, 0.5], ["O", "4c", 0.1301, 0.9933, 0.3653], ["O", "4c", 0.1391, 1.0018, 0.7824]], "relaxed_in": "r²SCAN", "starting_structure": "a calculated one from the Open Quantum Materials Database"}, "values": {"refractive_index_at_long_wavelengths": 1.77, "electronic_permittivity": 3.14, "refractive_index_at_589_nm": 1.85, "refractive_index_at_589_nm_by_polarisation": {"along b": 1.77, "at 22° from a": 1.87, "at 42° from c": 1.91}, "birefringence_at_long_wavelengths": 0.117, "birefringence_at_589_nm": 0.143, "abbe_number": null, "onset_of_direct_absorption_at_1_per_μm_eV": 2.9, "onset_above_band_gap_eV": 0.42, "onset_of_direct_absorption_at_10_per_μm_eV": 3.38, "direct_absorption_at_589_nm_per_μm": 0, "efficiency_of_an_ideal_solar_cell_0.5_μm_thick_by_direct_absorption_percent": 5.2}, "ground_state": {"method": "r²SCAN", "program": "dft", "energy_above_hull_meV_per_atom": 41, "magnetic_order": "none"}, "notes_on_the_results": {"notes": ["Every transition is moved up by 1.03 eV, which makes the least direct gap 2.73 eV, as in HSE06. The band gap in HSE06 is 2.48 eV, and without phonons nothing is absorbed between the two.", "The transition across r²SCAN's least direct gap, at Γ, is forbidden or nearly so: its Kane energy 2|p|²/m is under 0.01 eV. The first transition at that point whose mean Kane energy is 1 eV or more lies 2.70 eV higher.", "Some polarisation reaches 1 per μm at 2.83 eV, and at 3.00 eV all of them do, a spread of 0.17 eV. The first polarisation lies at 7° from c and the last along b, 90° apart.", "Up to 10 eV, the mean ε₂, smoothed by 0.1 eV, has peaks of 2.4 at 3.9 eV, 3.9 at 6.4 eV, 2.1 at 7.7 eV and 3.1 at 9.1 eV.", "The mean index rises by 0.0848 from 656 to 486 nm, for an Abbe number of 10.1, which doesn't count, since the crystal absorbs at or near those wavelengths.", "Sunlight (AM1.5G) offers 6.4 mA/cm² above the band gap of 2.48 eV, of which a film 500 nm thick on a mirror, with no reflection at its front, absorbs 2.6 by direct transitions. With only the radiative loss of a perfect absorber with that gap, a film's efficiency would be 5.2%.", "The remaining notes are on the crystal's structure and ground state.", "The crystal lies 41 meV per atom above another structure of this formula, one built by analogy with a form of Na₅NbO₅, in space group C2/c."]}, "run_times": {"this_property": ["HSE06 single point with band energies (11 atoms, 75 k-points, bands at 5 k-points): 25 s on 16 vCPUs (Intel Xeon).", "r²SCAN single point with independent-particle optics (11 atoms, 72 k-points, 88 bands, k·p interpolation between the k-points): 39 s on 4 vCPUs (Intel Xeon).", "r²SCAN single point with independent-particle optics (11 atoms, 72 k-points, 1 k-point for the optics, 18 empty bands): 19 s on 4 vCPUs (Intel Xeon).", "Together these used 11 vCPU-minutes."]}}